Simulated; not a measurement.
{"formula": "LaCoGe3", "space_group": "I4mm", "property": "relaxed structure and ground state", "method": {"name": "vdW-DF2", "program": "VASP 6.6.1", "in_general": "The crystal is relaxed with density functional theory in VASP, a plane-wave PAW code, using vdW-DF2, a nonlocal van der Waals functional, with spin. DFT starts from a learned potential's guess (PET-MAD or PET-OMat) where that lies near the starting structure, and from the starting structure too where the guess goes far. A few collinear magnetic orders are tried wherever a moment survives, and the relaxation keeps the starting symmetry unless such an order lowers it. All this is at 0 K, for perfectly ordered crystals, without zero-point energy, spin–orbit coupling or a Hubbard U. VASP gives the energies, forces and stresses, and our own optimiser moves the atoms and the cell, with the stress corrected for the finite cutoff."}, "structure": {"cell": {"a": 4.531, "c": 10.263}, "sites": [["La", "2a", 0, 0, 0], ["Co", "2a", 0, 0, 0.3288], ["Ge", "2a", 0, 0, 0.5587], ["Ge", "4b", 0, 0.5, 0.2399]], "relaxed_in": "vdW-DF2", "starting_structure": "a measured one from the Crystallography Open Database", "before_relaxation": {"space_group": "I4mm", "cell": {"a": 4.35, "c": 9.868}, "sites": [["La", "2a", 0, 0, 0], ["Co", "2a", 0, 0, 0.3361], ["Ge", "2a", 0, 0, 0.5659], ["Ge", "4b", 0, 0.5, 0.2353]]}}, "values": {"volume_Å3_per_atom": 21.07, "density_g_per_cm3": 6.55, "formation_energy_eV_per_atom": -0.434, "band_gap_eV": 0.0, "magnetic_order": "none"}, "measured": ["Measured at an unlisted temperature: a = 4.350 Å and c = 9.868 Å (Pecharsky et al., Physical Review B 47, 11839, 1993; COD 1527923). The relaxed volume is 12.8% larger. In the measured cell, the relaxed fractional coordinates put every atom within 0.07 Å of its measured place."], "notes_on_the_results": {"notes": ["Relaxed LaCoGe₃: space group I4mm, 5 atoms in the primitive cell, 21.07 Å³ per atom, 6.55 g/cm³", "Neighbours: La has 12 Ge (4 at 3.26, 4 at 3.35 and 4 at 3.50 Å) and 5 Co (1 at 3.37 and 4 at 3.65 Å). Co has 5 Ge (1 at 2.36 and 4 at 2.44 Å) and 5 La (1 at 3.37 and 4 at 3.65 Å). Ge1 has 1 Co at 2.36 Å, 4 Ge at 2.93 Å and 4 La at 3.26 Å. Ge2 has 2 Co at 2.44 Å (136° apart), 6 Ge (2 at 2.93 and 4 at 3.20 Å) and 4 La (2 at 3.35 and 2 at 3.50 Å).", "Formation energy: −0.434 eV per atom, from double hcp La (space group P6_3/mmc), ferromagnetic hcp Co (space group P6_3/mmc) and Ge (space group Fd-3m).", "Magnetism: no moments. No lower state came from starting with parallel or opposed spins.", "Band gap (vdW-DF2): none, so it is a metal. The density of states at the Fermi level, averaged over about 0.1 eV, is 0.43 per eV per atom."]}, "run_times": {"this_calculation": ["VASP, vdW-DF2 single point, 10 runs: from 41 s (5 atoms, 243 k-points, light settings) to 5.0 min (10 atoms, 128 k-points, spin-polarised, light settings) on 16 vCPUs (AMD EPYC), summing to 19 min.", "The learned potential PET-OMat, finite-difference Hessian to precondition DFT's relaxation (5 atoms): 7 s on 4 vCPUs (Intel Xeon).", "VASP, vdW-DF2 relaxation (5 atoms, 200 k-points, 4 steps): 2.1 min on 16 vCPUs (AMD EPYC).", "VASP, vdW-DF2 single point with band energies (5 atoms, 400 k-points, bands at 105 k-points): 1.7 min on 16 vCPUs (Intel Xeon).", "Together these used 6.1 vCPU-hours."]}}